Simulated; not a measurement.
{"formula": "Mn2Fe3Sb(PO4)6", "space_group": "R3", "property": "refractive index and optical absorption", "method": {"name": "r²SCAN+U by independent particles, moved to HSE06's gap, without excitons, local fields, phonons or spin–orbit coupling", "program": "dft", "known_error": "We have no test on magnets, and in our tests on 54 other crystals with direct gaps over 1.2 eV, it missed the refractive index measured below the gap by 3% on average."}, "notes": ["In a magnet one shift for all transitions is crude, and those within an ion's own shell, which colour many such crystals, are missing. If p, d or f levels of Sb form a band edge, spin–orbit coupling mixes them, which can brighten a weak or forbidden transition, though not one that parity forbids.", "The onsets share the error of HSE06's gap. In our tests on 44 magnetic insulators of 3d metals, HSE06 missed the measured gap, mostly an edge of absorption, by 0.7 eV on average, and was usually too wide.", "The remaining notes are on the crystal's structure and ground state.", "In our tests on oxides, the gap in r²SCAN with a U missed measured ones by 0.5 eV on average, and was about as often too wide as too narrow.", "r²SCAN+U can choose the wrong magnetic order, or give one to a crystal that really has none."], "values": {"refractive_index_at_long_wavelengths": 1.74, "electronic_permittivity": 3.04, "refractive_index_at_589_nm": 1.78, "refractive_index_at_589_nm_by_polarisation": {"across c": 1.77, "along c": 1.8}, "birefringence_at_long_wavelengths": 0.022, "birefringence_at_589_nm": 0.021, "abbe_number": 24, "onset_of_direct_absorption_at_1_per_μm_eV": 3.52, "onset_above_band_gap_eV": 0.01, "onset_of_direct_absorption_at_10_per_μm_eV": 4.3, "direct_absorption_at_589_nm_per_μm": 0, "efficiency_of_an_ideal_solar_cell_0.5_μm_thick_by_direct_absorption_percent": 1.1}, "structure": {"cell": {"a": 8.589, "c": 21.082}, "sites": [["Mn", "3a", 0, 0, -0.0009], ["Mn", "3a", 0, 0, 0.4931], ["Fe", "3a", 0, 0, 0.1396], ["Fe", "3a", 0, 0, 0.3478], ["Fe", "3a", 0, 0, 0.6377], ["Sb", "3a", 0, 0, 0.8493], ["P", "9b", 0.0024, 0.7088, 0.2426], ["P", "9b", 0.0394, 0.3701, 0.4085], ["O", "9b", 0.0175, 0.8381, 0.9135], ["O", "9b", 0.0183, 0.1833, 0.4157], ["O", "9b", 0.1393, 0.4687, 0.471], ["O", "9b", 0.1391, 0.672, 0.8492], ["O", "9b", 0.1392, 0.6745, 0.9696], ["O", "9b", 0.1442, 0.4702, 0.3507], ["O", "9b", 0.1647, 0.6811, 0.2379], ["O", "9b", 0.1689, 0.4788, 0.7387]], "relaxed_in": "r²SCAN+U (U = 1.7 eV on Mn and 2.5 eV on Fe)", "starting_structure": "a calculated one from the Materials Project"}, "ground_state": {"method": "r²SCAN+U", "program": "dft", "energy_above_hull_meV_per_atom": 9, "magnetic_order": "ferrimagnetic"}, "notes_on_the_results": {"notes": ["Every transition is moved up by 1.03 eV, which makes the least direct gap 3.51 eV, as in HSE06. That is also its band gap.", "The transition across r²SCAN+U's least direct gap, at Γ, is weak: its Kane energy 2|p|²/m is 0.04 eV, as a mean over polarisations (0.02 across c and 0.09 along c). Several states lie at each end, and the Kane energy is summed over those at one end. The first transition at that point whose mean Kane energy is 1 eV or more lies 2.89 eV higher.", "The polarisations' onsets lie close together: their spread, from where one reaches 1 per μm to where all do, is 0.02 eV.", "Up to 11 eV, the mean ε₂, smoothed by 0.1 eV, has peaks of 1.8 at 4.6 eV and 0.93 at 8.5 eV."]}, "run_times": {"this_property": ["HSE06 single point with band energies (36 atoms, 16 k-points, bands at 4 k-points, spin-polarised): 2.2 min on 16 vCPUs (AMD EPYC).", "r²SCAN+U single point with independent-particle optics (36 atoms, 98 k-points, 261 bands, k·p interpolation between the k-points, spin-polarised): 2.1 min on 16 vCPUs (AMD EPYC).", "r²SCAN+U single point with independent-particle optics (36 atoms, 98 k-points, 1 k-point for the optics, 75 empty bands, spin-polarised): 92 s on 16 vCPUs (AMD EPYC).", "Together these used 93 vCPU-minutes."]}}